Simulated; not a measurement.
{"formula": "Sr2Ni4SnAs3", "space_group": "P-4m2", "property": "optical response and colour of a metal", "method": {"name": "r²SCAN", "program": "dft", "known_error": "In our tests on 21 metals, its reflectance near 633 nm missed the measured one by 4 percentage points in the median, but by 19 to 28 in copper, TiN and AuAl₂, and in an earlier test by 38 in VN."}, "notes": ["The spectrum is that of independent particles, without local fields or spin–orbit coupling. The free electrons' damping isn't calculated, but taken as 0.1 eV. The transitions between bands are smeared by 0.1 eV, and their lifetimes, which would smooth peaks and dips, are left out.", "A reflectance is a flat surface's at normal incidence, and the colour is that of its mirror reflection in daylight. They and ε are means over polarisations. The film is free-standing and has that mean ε, and the sunlight is AM1.5G. The sphere is far smaller than the wavelength, and a value for a range is a mean over photon energy. The dip is the lowest clear local minimum from 390 to 750 nm, and its place is only rough.", "The lowest plasmon is taken as the first energy at which ε₁ rises through zero with an ε₂ under 2, or under 5 if that zero is sharp. The strongest peak of energy loss can lie far higher. Over 8 eV ε₁ often grazes zero, so the plasmon can be many eV wide, and another zero could have counted. Its energy hasn't been tested against measurement."], "values": {"unscreened_plasma_energy_of_free_electrons_eV": 4.02, "least_unscreened_plasma_energy_over_polarisations_eV": 2.92, "polarisation_of_plasmon_and_onset": "across c", "lowest_plasmon_eV": 15.01, "interband_onset_eV": null, "reflectance_percent": {"450 nm": 28, "550 nm": 42, "633 nm": 51, "650 nm": 52}, "permittivity_at_633_nm": {"ε1": -3.7, "ε2": 9.8}, "dip_in_reflectance": {"wavelength_nm": 470, "reflectance_percent": 26}, "interband_ε2": {"0.5 eV": 65, "0.75 eV": 31, "1 eV": 24, "1.25 eV": 18, "1.5 eV": 13, "2 eV": 9.2, "3 eV": 7.2, "5 eV": 7.4}, "plasmonic_quality_−ε1/ε2_at_633_nm": 0.38, "colour_CIELAB": {"L*": 71, "a*": 4, "b*": 19, "C*": 19}, "sunlight_absorbed_by_an_opaque_piece_percent": 45, "daylight_through_a_10_nm_film_percent": 49, "width_of_hyperbolic_range_eV": 0.0, "absorption_of_a_small_sphere_in_water_um2_per_um3": {"400 to 700 nm": 25, "700 to 1350 nm": 8.3}, "mean_interband_ε2_from_800_to_2500_nm": 27}, "structure": {"cell": {"a": 4.249, "c": 9.935}, "sites": [["Sr", "2g", 0, 0.5, 0.2378], ["Ni", "1a", 0, 0, 0], ["Ni", "1b", 0.5, 0.5, 0], ["Ni", "2g", 0, 0.5, 0.6358], ["Sn", "1c", 0.5, 0.5, 0.5], ["As", "1d", 0, 0, 0.5], ["As", "2g", 0, 0.5, 0.879]], "relaxed_in": "r²SCAN", "starting_structure": "a calculated one from the Alexandria database"}, "ground_state": {"method": "r²SCAN", "program": "dft", "energy_above_hull_meV_per_atom": 79, "magnetic_order": "none"}, "notes_on_the_results": {"notes": ["The free electrons' plasma energy is 4.02 eV (4.5 across c and 2.9 along c). The plasmon is given for light polarised across c, where the crystal conducts best. That polarisation's ε₁ first rises through zero at 2.46 eV, but with an ε₂ of 6.7 that is too damped to count as a plasmon. The lowest zero that is sharp, or has little loss, is the plasmon at 15.01 eV.", "Up to 8 eV, the mean ε₂ of the transitions between bands has local peaks of 9.7 at 4.3 eV and 8.8 at 6.8 eV. For light polarised across c, the ε₂ of the transitions between bands is already over 1 at 0.3 eV, the lowest energy that is looked at, so no onset is given. A clear window, in which it stays under 1 just above the plasmon, is looked for only where the plasmon lies under 5 eV.", "At 633 nm, depending on the polarisation, it reflects 54% across c and 44% along c, a contrast of 10 points.", "Between 0.5 and 5 eV, a small sphere of it in water absorbs with its most prominent peak at 2.42 eV, where its cross-section for each volume is 33 μm² per μm³ and ε is −0.20 + 4.8i for the polarisation that absorbs most. By 5 eV that cross-section has risen further, to 61. The sphere's plasmon needs ε₁ near −3.5 and a small ε₂.", "From 4.39 eV to 5.05 eV, ε₁ is negative for one polarisation and positive for another, and that is the widest of several such stretches. But to count as hyperbolic it has to be larger in size than ε₂ in both, and no such range is 0.05 eV wide. Within that stretch it comes nearest at 4.56 eV, where ε is −0.71 + 8.3i across c and 1.6 + 9.0i along c."]}, "run_times": {"this_property": ["r²SCAN single point with independent-particle optics (10 atoms, 294 k-points, 147-point k-mesh for the optics, 161 bands, k·p interpolation between the k-points): 3.0 min on 4 vCPUs (Intel Xeon)."]}}